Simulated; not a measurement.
{"series": "Loss of OH2 from Ga(OH2)Z3 as a neutral molecule, in the gas", "what_changes": "the ligand Z, which stays", "about": "These values are gathered from the members' own records, and the series may have further members that aren't given here. A pair of members is compared in the methods that have both. The methods disagree on it if two put it in opposite orders, each by more than any stated margin, and it's otherwise too close to tell if one is within that margin. Signs are counted likewise. A percentage is null where the mean size is within the margin. Agreement between methods doesn't show that they're right.", "quantities": [{"quantity": "the reaction's enthalpy at 298 K, in kJ/mol", "methods_and_checks": ["Single points, in Gaussian bases, on PBE0-D3(BJ) structures, with shared vibrational and spin–orbit terms. CCSD(T) is in a triple-zeta basis, with MP2's correction to quadruple zeta. A member may never have been made. The check that follows covers only the members that are marked as within it. On 25 measured binding enthalpies of neutral ligands (mostly CO on transition metals, and amines and ethers on group 13), ωB97M-V is off by a mean of 13 kJ/mol (12%), and misses the marks that were set beforehand."], "members": [{"member": "GaH3(OH2) (Z = H)", "note": "It's within the check.", "ωB97M-V": 47.1, "PBE0-D3(BJ)": 47.4, "r²SCAN-D4": 53.3, "ωB97M(2)": 48.2, "CCSD(T)": 47.2}, {"member": "GaMe3(OH2) (Z = Me)", "note": "It's within the check.", "ωB97M-V": 38.1, "PBE0-D3(BJ)": 35.5, "r²SCAN-D4": 41.2, "ωB97M(2)": 38.2, "CCSD(T)": 37.8}, {"member": "GaEt3(OH2) (Z = Et)", "note": "It's within the check.", "ωB97M-V": 38.4, "PBE0-D3(BJ)": 35.1, "r²SCAN-D4": 40.6, "ωB97M(2)": 37.8, "CCSD(T)": 37.5}, {"member": "GaF3(OH2) (Z = F)", "note": "It's within the check.", "ωB97M-V": 101.5, "PBE0-D3(BJ)": 99.0, "r²SCAN-D4": 105.9, "ωB97M(2)": 101.0, "CCSD(T)": 102.9}, {"member": "GaCl3(OH2) (Z = Cl)", "note": "It's within the check.", "ωB97M-V": 79.0, "PBE0-D3(BJ)": 76.4, "r²SCAN-D4": 81.5, "ωB97M(2)": 78.6, "CCSD(T)": 77.1}, {"member": "GaBr3(OH2) (Z = Br)", "note": "It's within the check.", "ωB97M-V": 72.0, "PBE0-D3(BJ)": 69.1, "r²SCAN-D4": 73.2, "ωB97M(2)": 71.8, "CCSD(T)": 70.3}], "agreement": {"margin": 4.0, "all methods": {"on_each_member's_sign": {"agree": 6, "disagree": 0}, "on_each_pair's_order": {"agree": 14, "disagree": 0, "too_close_to_tell": 1}}, "PBE0-D3(BJ) against ωB97M-V": {"on_each_member's_sign": {"agree": 6, "disagree": 0}, "on_each_pair's_order": {"agree": 14, "disagree": 0, "too_close_to_tell": 1}, "mean_difference": -2.27, "mean_absolute_difference_as_percent_of_the_mean_size": 3.8, "mean_absolute_difference_in_changes_between_members_as_percent_of_their_mean_size": 4.1}, "r²SCAN-D4 against ωB97M-V": {"on_each_member's_sign": {"agree": 6, "disagree": 0}, "on_each_pair's_order": {"agree": 14, "disagree": 0, "too_close_to_tell": 1}, "mean_difference": 3.27, "mean_absolute_difference_as_percent_of_the_mean_size": 5.2, "mean_absolute_difference_in_changes_between_members_as_percent_of_their_mean_size": 6.9}, "ωB97M(2) against ωB97M-V": {"on_each_member's_sign": {"agree": 6, "disagree": 0}, "on_each_pair's_order": {"agree": 14, "disagree": 0, "too_close_to_tell": 1}, "mean_difference": -0.0833, "mean_absolute_difference_as_percent_of_the_mean_size": 0.8, "mean_absolute_difference_in_changes_between_members_as_percent_of_their_mean_size": 2.3}, "CCSD(T) against ωB97M-V": {"on_each_member's_sign": {"agree": 6, "disagree": 0}, "on_each_pair's_order": {"agree": 14, "disagree": 0, "too_close_to_tell": 1}, "mean_difference": -0.55, "mean_absolute_difference_as_percent_of_the_mean_size": 1.7, "mean_absolute_difference_in_changes_between_members_as_percent_of_their_mean_size": 4.9}}}, {"quantity": "the length of the bond that breaks, in Å", "methods_and_checks": ["Relaxed in PBE0-D3(BJ), in the DFT code. On 33 measured gas-phase bond lengths, PBE0-D3(BJ) is off by a mean of 0.009 Å (0.5%), and passes the marks that were set beforehand."], "members": [{"member": "GaH3(OH2) (Z = H)", "PBE0-D3(BJ)": 2.212}, {"member": "GaMe3(OH2) (Z = Me)", "PBE0-D3(BJ)": 2.276}, {"member": "GaEt3(OH2) (Z = Et)", "PBE0-D3(BJ)": 2.265}, {"member": "GaF3(OH2) (Z = F)", "PBE0-D3(BJ)": 2.042}, {"member": "GaCl3(OH2) (Z = Cl)", "PBE0-D3(BJ)": 2.079}, {"member": "GaBr3(OH2) (Z = Br)", "PBE0-D3(BJ)": 2.095}]}]}